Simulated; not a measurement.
{"formula": "BaSrNi4Sn2", "space_group": "P-6m2", "property": "optical response and colour of a metal", "method": {"name": "r²SCAN", "program": "dft", "known_error": "In our tests on 21 metals, its reflectance near 633 nm missed the measured one by 4 percentage points in the median, but by 19 to 28 in copper, TiN and AuAl₂, and in an earlier test by 38 in VN."}, "notes": ["The spectrum is that of independent particles, without local fields or spin–orbit coupling. The free electrons' damping isn't calculated, but taken as 0.1 eV. The transitions between bands are smeared by 0.1 eV, and their lifetimes, which would smooth peaks and dips, are left out.", "A reflectance is a flat surface's at normal incidence, and the colour is that of its mirror reflection in daylight. They and ε are means over polarisations. The film is free-standing and has that mean ε, and the sunlight is AM1.5G. The sphere is far smaller than the wavelength, and a value for a range is a mean over photon energy. The dip is the lowest clear local minimum from 390 to 750 nm, and its place is only rough.", "The lowest plasmon is taken as the first energy at which ε₁ rises through zero with an ε₂ under 2, or under 5 if that zero is sharp. The strongest peak of energy loss can lie far higher. Over 8 eV ε₁ often grazes zero, so the plasmon can be many eV wide, and another zero could have counted. Its energy hasn't been tested against measurement."], "values": {"unscreened_plasma_energy_of_free_electrons_eV": 4.75, "least_unscreened_plasma_energy_over_polarisations_eV": 1.09, "polarisation_of_plasmon_and_onset": "across c", "lowest_plasmon_eV": 11.05, "interband_onset_eV": null, "reflectance_percent": {"450 nm": 42, "550 nm": 49, "633 nm": 43, "650 nm": 43}, "permittivity_at_633_nm": {"ε1": 1.2, "ε2": 11}, "dip_in_reflectance": {"wavelength_nm": 650, "reflectance_percent": 43}, "interband_ε2": {"0.5 eV": 6.7, "0.75 eV": 6.7, "1 eV": 12, "1.25 eV": 14, "1.5 eV": 12, "2 eV": 11, "3 eV": 5.8, "5 eV": 4.3}, "colour_CIELAB": {"L*": 75, "a*": -7, "b*": 4, "C*": 9}, "sunlight_absorbed_by_an_opaque_piece_percent": 46, "daylight_through_a_10_nm_film_percent": 36, "width_of_hyperbolic_range_eV": 0.53, "absorption_of_a_small_sphere_in_water_um2_per_um3": {"400 to 700 nm": 29, "700 to 1350 nm": 8.4}, "mean_interband_ε2_from_800_to_2500_nm": 11}, "structure": {"cell": {"a": 4.366, "c": 10.86}, "sites": [["Ba", "1a", 0, 0, 0], ["Sr", "1d", "1/3", "2/3", 0.5], ["Ni", "2g", 0, 0, 0.286], ["Ni", "2h", "1/3", "2/3", 0.2283], ["Sn", "2i", "2/3", "1/3", 0.259]], "relaxed_in": "r²SCAN", "starting_structure": "a calculated one from the Open Quantum Materials Database"}, "ground_state": {"method": "r²SCAN", "program": "dft", "energy_above_hull_meV_per_atom": 102, "magnetic_order": "none"}, "notes_on_the_results": {"notes": ["The free electrons' plasma energy is 4.75 eV (5.8 across c and 1.1 along c). The plasmon is given for light polarised across c, where the crystal conducts best. That polarisation's ε₁ first rises through zero at 3.39 eV, but with an ε₂ of 4.1 that is too damped to count as a plasmon. With such a loss a zero counts only if its width is under a fifth of its energy, and this one's width is 1.02 eV. The lowest zero that is sharp, or has little loss, is the plasmon at 11.05 eV. By axis, the lowest plasmons are: none under 8 eV (a zero at 3.39 eV is too damped) across c and 7.92 eV (a zero at 0.10 eV is too damped) along c.", "Up to 8 eV, the mean ε₂ of the transitions between bands has local peaks of 14 at 1.2 eV, 12 at 2.2 eV, 6.9 at 4.2 eV and 6.2 at 5.6 eV. For light polarised across c, the ε₂ of the transitions between bands is already over 1 at 0.3 eV, the lowest energy that is looked at, so no onset is given. A clear window, in which it stays under 1 just above the plasmon, is looked for only where the plasmon lies under 5 eV.", "At 633 nm, by axis, ε is −0.64 + 9.9i across c and 5.0 + 13i along c.", "Between 0.5 and 5 eV, a small sphere of it in water absorbs with its most prominent peak at 4.92 eV, where its cross-section for each volume is 68 μm² per μm³ and ε is −0.60 + 4.4i for the polarisation that absorbs most. The sphere's plasmon needs ε₁ near −3.5 and a small ε₂.", "From 0.54 eV to 1.07 eV the crystal is hyperbolic: ε₁ is negative for one polarisation and positive for another, and in both larger in size than ε₂. The loss matters least at 0.64 eV, where ε is −68 + 20i across c and 11 + 3.4i along c. Its lower end is set by the positive ε₁, and just beyond it ε is 5.8 + 6.1i along c. Its upper end is set by the positive ε₁, and just beyond it ε is 20 + 21i along c."]}, "run_times": {"this_property": ["r²SCAN single point with independent-particle optics (8 atoms, 400 k-points, 143 bands, k·p interpolation between the k-points): 3.0 min on 4 vCPUs (Intel Xeon)."]}}